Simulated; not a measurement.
{"formula": "SrAu2Sn2", "space_group": "P2_1/m", "property": "Mössbauer parameters", "of": {"nucleus": "197Au"}, "method": {"name": "r²SCAN", "program": "dft", "known_error": "Those of linear gold(I) were 11 to 38% too small, and those of square-planar gold(III) up to 1.9 mm/s off, most of all where the measured one is near zero."}, "notes": ["Spin–orbit coupling is left out, which can move the gradients at and beside Au and Sn. In our tests it moved some heavy elements' by next to nothing, and Bi's in Bi₂Se₃ by over half.", "The line was fitted to shifts from −1.47 to +2.45 mm/s, so one outside that range may be further off."], "values": {"sites": {"Au1": {"isomer_shift_mm_per_s": null, "quadrupole_splitting_mm_per_s": -0.47, "Vzz_1e21_V_per_m2": -4.35, "asymmetry": 0.35, "Vzz_axis": "towards a neighbouring Sn"}, "Au2": {"isomer_shift_mm_per_s": null, "quadrupole_splitting_mm_per_s": 0.34, "Vzz_1e21_V_per_m2": 3.21, "asymmetry": 0.18, "Vzz_axis": "at 18° to its shortest bond (to Sn)"}}}, "structure": {"cell": {"a": 4.792, "b": 4.684, "c": 11.229, "beta": 92.07}, "sites": [["Sr", "2e", 0.237, 0.25, 0.2414], ["Au", "2e", 0.2514, 0.25, 0.6361], ["Au", "2e", 0.8014, 0.25, 0.9994], ["Sn", "2e", 0.2922, 0.25, 0.8755], ["Sn", "2e", 0.7451, 0.25, 0.5025]], "relaxed_in": "r²SCAN", "starting_structure": "a guess, made by putting other elements into another crystal's structure, and relaxing or resizing it with learned potentials"}, "ground_state": {"method": "r²SCAN", "program": "dft", "energy_above_hull_meV_per_atom": 0, "magnetic_order": "none"}, "notes_on_the_results": {"notes": ["The parameters are for atoms at rest. Velocities are for the γ ray of 77.3 keV. The splitting has the sign of eQVzz, for the ground level's tabulated quadrupole moment Q of +547 mb (Stone, IAEA, INDC(NDS)-0833, 2021). A site's number counts its element's sites in the structure's order.", "At Au1 the isomer shift comes out as +3.47 mm/s.", "At Au2 the isomer shift comes out as +2.75 mm/s.", "By Löwdin's projections in the DFT code, Au1's d orbitals hold 9.62 electrons, and dxy + dx²−y² − (dxz + dyz)/2 − dz² is 0.00, with z along the axis of Vzz; Au2's d orbitals hold 9.65 electrons, and dxy + dx²−y² − (dxz + dyz)/2 − dz² is 0.00, with z along the axis of Vzz. These counts move charge from anions to cations, so they compare only between sites with like neighbours, and to about 0.03 electron. A positive imbalance makes Vzz more positive, but uneven p orbitals, which aren't counted, often outweigh it.", "The isomer shift is against a source in Pt, from the density at the nucleus by a straight line that is fitted to the measured shifts of 12 sites. It misses those by nearly a fifth of their range, so the shift isn't given as a value."]}, "run_times": {"this_property": ["r²SCAN single point with electric field gradients (10 atoms, 1,584 k-points): 85 s on 16 vCPUs (Intel Xeon).", "r²SCAN single point with electric field gradients on a coarser k-mesh as a check (10 atoms, 756 k-points): 4.1 min on 4 vCPUs (Intel Xeon).", "r²SCAN single point (10 atoms, 336 k-points): 26 s on 16 vCPUs (AMD EPYC).", "Together these used 46 vCPU-minutes."]}}